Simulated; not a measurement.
{"formula": "La9YIn2", "space_group": "P4/mmm", "property": "orbital make-up of the electronic states", "method": {"name": "r²SCAN, with Löwdin's projections of the states", "program": "our DFT code", "known_error": "In our tests on 61 crystals, our DFT code and VASP agreed within 0.05 eV on a centre and 1 point on a share nine times in ten, but another choice of orbitals often changes a share by 10 to 60% of itself, and typically moves a centre by 0.1 eV, or by 0.3 for an early metal's d and 0.7 for a metal's p."}, "notes": ["Our DFT code projects the states on free atoms' orbitals, made orthogonal by Löwdin's method, and our own script averages over energy, so counts and shares are approximate.", "The remaining notes are on the crystal's structure and ground state.", "r²SCAN can give a metal moments that are too large, or that the real one lacks, and can choose the wrong order."], "structure": {"cell": {"a": 5.143, "c": 15.547}, "sites": [["La", "1a", 0, 0, 0], ["La", "2e", 0, 0.5, 0.5], ["La", "2g", 0, 0, 0.3372], ["La", "4i", 0, 0.5, 0.1748], ["Y", "1c", 0.5, 0.5, 0], ["In", "2h", 0.5, 0.5, 0.3392]], "relaxed_in": "r²SCAN", "starting_structure": "a calculated one from the Alexandria database"}, "values": {"filled_shells": null, "shares_at_the_fermi_level_percent": null}, "ground_state": {"method": "r²SCAN", "program": "our DFT code", "energy_above_hull_meV_per_atom": 21, "magnetic_order": "antiferromagnetic"}, "notes_on_the_results": {"notes": ["A run for this analysis departs from the ground state's: a moment differs by 0.26 μB. So one of the two isn't converged, or they are in different states. For that reason its figures, which follow, don't count as the crystal's values. Filled states per atom, of the shells that this analysis covers, with their centre, and in brackets their mean energies around the 10% and the 90% mark: La 5d, 2.3 electrons at −0.96 eV (−2.61 to −0.20); La 4f, 0.1 electrons at −0.66 eV (−1.70 to −0.10); Y 4d, 1.8 electrons at −0.78 eV (−1.51 to −0.17); In 5s, 1.2 electrons at −5.17 eV (−5.49 to −4.47); In 5p, 2.1 electrons at −1.22 eV (−2.04 to −0.36). Energies are from the Fermi level, and states are counted down to −12 eV, or −17 for La 5d, Y 4d, In 5s and In 5p. A shell may have gaps between its marks, and a little weight in a distant band can pull either one far out. The d shells of La and Y are wide enough to take in part of their neighbours' states, so their counts can be too high. The f shell of La is empty in the free atom, so what is counted in it is mixed in from other states, and depends much on the projection.", "A run for this analysis departs from the ground state's: a moment differs by 0.26 μB. So one of the two isn't converged, or they are in different states. For that reason its figures, which follow, don't count as the crystal's values. States at the Fermi level, per eV and per atom of each element: La 5d 1.002, La 4f 0.097, Y 4d 0.896, In 5s 0.014 and In 5p 0.344. So the states there are 73% La 5d, 7% La 4f, 7% Y 4d, 6% In 5p and 7% in other orbitals. The d shells of La and Y are wide enough to take in part of their neighbours' states, so their shares can be too high. The f shell of La is empty in the free atom, so its share depends much on the projection. All the states, of both spins, per eV and atom: 1.036 at the Fermi level. Below it they average 1.175 over 0.3 eV and 1.365 over 1.5 eV, and above it 1.390 and 1.561. Within 1.5 eV of the Fermi level, and averaged over about 0.1 eV, that density is highest (2.04) at +1.00 eV. It is lowest (1.04) at the Fermi level."]}, "run_times": {"this_property": ["Our DFT code, r²SCAN single point with density of states, 4 runs (24 atoms, 10×10×10 k-mesh for the density of states, spin-polarised): from 4.6 min (5×5×5 k-mesh) to 16 min (8×8×8 k-mesh) on 16 vCPUs (AMD EPYC), summing to 39 min."]}}